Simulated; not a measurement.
{"formula": "Fe7(PO4)6", "space_group": "P-1", "property": "relaxed structure and formation energy", "method": {"name": "r²SCAN+U (U = 2.5 eV on Fe)", "program": "dft", "known_error": "On oxides and halides with a U in our tests, it missed measured formation enthalpies by 0.03 eV per atom and volumes by 1% on average. Its competing phases and elements may have used any of our builds. Put on one zero, their energies agreed within 0.13 meV per atom in nine of ten, but about one magnetic run in fifty ended in another state."}, "notes": ["A learned potential took the relaxation's first steps, and DFT finished it. No distortion of lower symmetry was looked for, except any that an order of spins or orbitals brings, so the crystal may be unstable against one.", "The hull is built from a list of measured and predicted phases of these elements, in the same method. Most of those were relaxed by a learned potential and then loosely by DFT, which in a few left the potential's cell as it was.", "The energies of the metals with a U, and of O₂, F₂ and Cl₂, each have a shift that is fitted to measured formation enthalpies.", "A label such as Fe1 counts that element's sites, in the structure's order.", "The formation energy is relative to Fe's fitted energy, black P (measured enthalpies usually start from red P or else from white P, which lies higher) and O₂'s fitted energy.", "Our list of phases has no other structure of this formula, so none was compared.", "Its gap is called direct or indirect in the zone of the magnetic cell, which is twice as large as the crystal's primitive cell and folds its bands.", "In our tests on oxides, the gap in r²SCAN with a U missed measured ones by 0.5 eV on average, and was about as often too wide as too narrow.", "r²SCAN+U can choose the wrong magnetic order, or give one to a crystal that really has none."], "caution": "Some of these results are doubtful; see the notes after them.", "values": {"formation_energy_eV_per_atom": -2.2, "energy_above_hull_meV_per_atom": 0, "band_gap_eV": 1.0, "gap_is_direct": true, "least_direct_gap_eV": 1.0, "density_g_per_cm3": 3.84, "volume_Å3_per_atom": 11.23, "magnetic_order": "antiferromagnetic", "kind_of_order_is_decided_in_this_method": true, "net_moment_μB_per_formula_unit": 0.0, "dimensions_of_bonding": 3, "is_polar": false, "nearest_neighbours_Å": {"P–O": 1.5, "Fe–O": 1.87}, "neighbours": {"Fe1": "6 O (2 at 2.03, 2 at 2.25 and 2 at 2.28 Å) [FeO₆ octahedron, uneven bonds, angles 83 to 97°]", "Fe2 and Fe4": "6 O at 1.87 to 2.21 Å [FeO₆ octahedron, uneven bonds, angles 76 to 105°]", "Fe3": "5 O at 1.98 to 2.14 Å", "P1, P2 and P3": "4 O at 1.50 to 1.56 Å", "O1, O2, O4, O6, O9, O10 and O12": "1 P at 1.54 to 1.56 Å and 2 Fe at 2.00 to 2.25 Å", "O3, O5, O7 and O11": "1 P at 1.50 to 1.52 Å and 1 Fe at 1.87 to 2.03 Å (P–O–Fe 145 to 156°)", "O8": "1 P at 1.55 Å and 2 Fe at 1.98 and 2.28 Å"}, "shortest_distances_of_other_pairs_Å": {"Fe–Fe": 3.12}, "lowest_mixture_of_other_formulas": [{"formula": "FePO4", "space_group": "P-1", "share_of_atoms": 0.649, "formation_energy_eV_per_atom": -2.197, "structure_is_from": "the Materials Project"}, {"formula": "Fe3(PO4)2", "space_group": "P2_1/c", "share_of_atoms": 0.351, "formation_energy_eV_per_atom": -2.156, "structure_is_from": "the Materials Project"}], "energy_above_that_mixture_meV_per_atom": -17}, "measured": ["Measured: volume 11.43 Å³/atom (diffraction)."], "structure": {"cell": {"a": 6.39, "b": 7.972, "c": 9.355, "alpha": 105.17, "beta": 108.33, "gamma": 101.52}, "sites": [["Fe", "1a", 0, 0, 0], ["Fe", "2i", 0.0446, 0.7228, 0.5294], ["Fe", "2i", 0.2817, 0.8108, 0.289], ["Fe", "2i", 0.3834, 0.4527, 0.1142], ["P", "2i", 0.0931, 0.5949, 0.8335], ["P", "2i", 0.2289, 0.1515, 0.7679], ["P", "2i", 0.3992, 0.2314, 0.3699], ["O", "2i", 0.0203, 0.1901, 0.6572], ["O", "2i", 0.0661, 0.5508, 0.6552], ["O", "2i", 0.1152, 0.7892, 0.9177], ["O", "2i", 0.1219, 0.5331, 0.1618], ["O", "2i", 0.2107, 0.9523, 0.7048], ["O", "2i", 0.2256, 0.2018, 0.9394], ["O", "2i", 0.2505, 0.2803, 0.4628], ["O", "2i", 0.2766, 0.0383, 0.2406], ["O", "2i", 0.3092, 0.5412, 0.9163], ["O", "2i", 0.3668, 0.7617, 0.5073], ["O", "2i", 0.4479, 0.365, 0.2852], ["O", "2i", 0.4559, 0.2699, 0.773]], "relaxed_in": "r²SCAN+U (U = 2.5 eV on Fe)", "before_relaxation": {"source": "a calculated one from the Materials Project", "space_group": "P-1", "cell": {"a": 6.386, "b": 7.85, "c": 9.332, "alpha": 104.58, "beta": 108.27, "gamma": 101.06}, "sites": [["Fe", "1a", 0, 0, 0], ["Fe", "2i", 0.0431, 0.721, 0.5235], ["Fe", "2i", 0.2814, 0.8061, 0.2898], ["Fe", "2i", 0.3922, 0.4517, 0.11], ["P", "2i", 0.0829, 0.591, 0.8297], ["P", "2i", 0.2315, 0.1445, 0.7705], ["P", "2i", 0.3969, 0.2274, 0.3706], ["O", "2i", 0.0223, 0.1904, 0.6656], ["O", "2i", 0.0567, 0.5481, 0.6526], ["O", "2i", 0.0944, 0.786, 0.9114], ["O", "2i", 0.1277, 0.54, 0.1645], ["O", "2i", 0.2114, 0.9446, 0.7029], ["O", "2i", 0.2307, 0.1907, 0.942], ["O", "2i", 0.2456, 0.27, 0.4625], ["O", "2i", 0.2764, 0.0323, 0.2395], ["O", "2i", 0.3011, 0.5429, 0.9146], ["O", "2i", 0.3746, 0.775, 0.5054], ["O", "2i", 0.4513, 0.3629, 0.2893], ["O", "2i", 0.4572, 0.2631, 0.7743]]}}, "notes_on_the_results": {"notes": ["Through its 5 to 6 O, each Fe shares edges with 0 to 2 Fe, and corners with 0 to 4 Fe (Fe–O–Fe 114 to 115°) and 5 to 6 P. Through their 4 O, P1 and P2 each share corners with 7 Fe. Through its 4 O, P3 shares corners with 6 Fe.", "The FePO₄ in the mixture lies 17 meV per atom below a measured form, which is in space group P3_121 (COD 1518115).", "The relaxed crystal is itself among the listed phases, one from the Materials Project, and the Materials Project or the COD lists a sample in its space group.", "Occupations of the d shells' natural orbitals, out of 1 for each spin, with U = 2.5 eV on Fe: Fe1, majority 1.00 × 4, 0.99 and minority 0.98, 0.10, 0.06, 0.03 × 2; Fe2, majority 1.00 × 2, 0.99 × 3 and minority 0.22, 0.21, 0.11, 0.09, 0.08; Fe3, majority 1.00 × 2, 0.99 × 3 and minority 0.98, 0.11, 0.06, 0.04, 0.03; Fe4, majority 1.00 × 3, 0.99 × 2 and minority 0.22, 0.21, 0.13, 0.10, 0.08.", "The electrons with a U may settle in several states, and this is the lowest that a search found in this cell."]}, "run_times": {"relaxation_and_ground_state": ["The learned potential PET-OMat, first guess at the structure, which DFT may not use (37 atoms): 12 s on 4 vCPUs (AMD EPYC).", "r²SCAN+U single point, 63 runs: from 14 s (37 atoms, 60 k-points, light settings) to 2.0 min (74 atoms, 48 k-points, spin-polarised) on 16 vCPUs, summing to 48 min.", "r²SCAN+U search for the lowest filling of the orbitals (37 atoms, 8 k-points, spin-polarised, light settings): 7.5 min on 4 vCPUs (AMD EPYC).", "r²SCAN+U search for the lowest filling of the orbitals (74 atoms, 4 k-points, spin-polarised, light settings): 32 s on 16 vCPUs (AMD EPYC).", "r²SCAN+U relaxation, 2 runs (spin-polarised, 6 steps): 63 s (37 atoms, 60 k-points) and 78 s (74 atoms, 24 k-points) on 16 vCPUs (AMD EPYC).", "r²SCAN+U single point with band energies, 2 runs (74 atoms, 48 k-points, spin-polarised): 2.7 min (bands at 59 k-points) and 3.6 min (bands at 105 k-points) on 16 vCPUs (AMD EPYC).", "Together these used 16 vCPU-hours."]}}